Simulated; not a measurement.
{"formula": "CaB4O6F2", "space_group": "P-1", "property": "electronic permittivity and Born charges", "method": {"name": "HSE06 perturbation theory, with the ions held, on the structure from r²SCAN", "program": "dft", "known_error": "In our tests of HSE06 on 19 crystals without moments, the electronic permittivity was typically 2% from the measured one, and at worst 35% too low."}, "notes": ["The indices and the reflectance, at normal incidence, hold well below the gap and above the vibrations, and the polarisability is by Clausius and Mossotti's relation. A single permittivity is a mean over directions, and the single index and the reflectance follow from the mean electronic permittivity. The principal indices are listed lowest first, and the birefringence is their spread.", "Tensors have x along a and y in the plane of a and b, and a Born tensor is that of the atom at its site's listed position, with a row for each direction of the field. An element's sites are numbered in the structure's order.", "The structure's stability wasn't tested in HSE06.", "The remaining notes are on the crystal's structure and ground state.", "The gap in r²SCAN is typically 20 to 30% too narrow, by our tests."], "structure": {"cell": {"a": 6.465, "b": 6.485, "c": 8.766, "alpha": 98.56, "beta": 98.55, "gamma": 119.53}, "sites": [["Ca", "2i", 0.1298, 0.3847, 0.2566], ["B", "2i", 0.0101, 0.2506, 0.8174], ["B", "2i", 0.2738, 0.1205, 0.7223], ["B", "2i", 0.3367, 0.5108, 0.693], ["B", "2i", 0.4488, 0.0407, 0.2638], ["O", "2i", 0.0532, 0.0578, 0.7538], ["O", "2i", 0.1633, 0.4803, 0.7841], ["O", "2i", 0.2439, 0.8158, 0.2371], ["O", "2i", 0.3231, 0.9363, 0.7118], ["O", "2i", 0.4278, 0.3442, 0.7022], ["O", "2i", 0.4425, 0.2471, 0.266], ["F", "2i", 0.0607, 0.2832, 0.9904], ["F", "2i", 0.2138, 0.4548, 0.5237]], "relaxed_in": "r²SCAN", "starting_structure": "a calculated one from the Open Quantum Materials Database"}, "values": {"electronic_permittivity": 2.2, "refractive_index": 1.48, "principal_refractive_indices": [1.404, 1.514, 1.524], "birefringence": 0.121, "reflectance_below_the_gap": 0.038, "electronic_polarisability_Å3_per_formula_unit": 10.4, "electronic_permittivity_tensor": [[2.3, -0.01, -0.01], [-0.01, 2.32, -0.01], [-0.01, -0.01, 1.97]], "born_charges_e": [{"site": "Ca", "mean": 2.48, "tensor": [[2.52, 0.01, 0.06], [-0.06, 2.54, -0.07], [0, -0.04, 2.37]]}, {"site": "B1", "mean": 2.44, "tensor": [[2.73, -0.04, -0.12], [0.29, 2.29, -0.01], [-0.07, -0.15, 2.31]]}, {"site": "B2", "mean": 2.06, "tensor": [[2.71, -0.39, -0.32], [-0.13, 2.66, -0.15], [-0.32, -0.21, 0.82]]}, {"site": "B3", "mean": 2.43, "tensor": [[2.27, 0.01, -0.2], [0.15, 2.81, -0.13], [0.01, -0.1, 2.2]]}, {"site": "B4", "mean": 2.16, "tensor": [[2.81, 0.24, 0.3], [-0.33, 2.86, 0.22], [0.18, 0.31, 0.82]]}, {"site": "O1", "mean": -1.54, "tensor": [[-2.26, 0.19, 0.37], [0.08, -1.56, -0.09], [0.39, -0.08, -0.82]]}, {"site": "O2", "mean": -1.59, "tensor": [[-1.8, -0.25, 0.35], [-0.33, -1.88, 0.31], [0.37, 0.35, -1.1]]}, {"site": "O3", "mean": -1.59, "tensor": [[-2.02, -0.65, -0.31], [-0.57, -1.94, -0.2], [-0.31, -0.22, -0.81]]}, {"site": "O4", "mean": -1.55, "tensor": [[-2.59, 0.52, -0.05], [0.56, -1.51, -0.02], [-0.05, -0.04, -0.56]]}, {"site": "O5", "mean": -1.53, "tensor": [[-1.56, 0.18, 0.04], [0.12, -2.33, 0.11], [-0.01, 0.2, -0.7]]}, {"site": "O6", "mean": -1.58, "tensor": [[-1.42, 0.16, -0.06], [0.25, -2.58, -0.18], [-0.06, -0.24, -0.74]]}, {"site": "F1", "mean": -1.09, "tensor": [[-0.69, 0.02, 0.08], [-0.03, -0.63, 0.09], [0.06, 0.14, -1.96]]}, {"site": "F2", "mean": -1.09, "tensor": [[-0.69, 0, -0.15], [0, -0.73, 0.11], [-0.21, 0.08, -1.84]]}]}, "ground_state": {"method": "r²SCAN", "program": "dft", "energy_above_hull_meV_per_atom": 1, "magnetic_order": "none"}, "run_times": {"this_property": ["HSE06 single point (26 atoms, 12 k-points): 14 s on 16 vCPUs (AMD EPYC).", "HSE06 DFPT permittivity and Born charges with their ground state (26 atoms, 12 k-points, further k-points of its own for the field's response): 69 s on 16 vCPUs (AMD EPYC).", "Together these used 22 vCPU-minutes."]}}